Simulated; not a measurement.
{"formula": "Ba3Ag3Zn", "space_group": "C2/m", "property": "electric field gradients and quadrupole couplings", "method": {"name": "r²SCAN", "program": "dft", "known_error": "In our tests on 74 crystals, 83 quadrupole couplings of various elements lay typically 10% from the measured ones, and within 25% four times in five, though small ones can be far off."}, "notes": ["The gradients are for atoms at rest. Vzz is the tensor's principal value of largest size. A coupling is the size of eQVzz/h, for the isotope's tabulated quadrupole moment Q (Stone, IAEA, INDC(NDS)-0833, 2021). A site's number counts its element's sites in the structure's order."], "caution": "Some of these results are doubtful; see the notes after them.", "structure": {"cell": {"a": 12.367, "b": 4.68, "c": 17.042, "beta": 109.53}, "sites": [["Ba", "4i", 0.0348, 0, 0.2697], ["Ba", "4i", 0.1737, 0, 0.578], ["Ba", "4i", 0.3244, 0, 0.9002], ["Ag", "4i", 0.0617, 0, 0.942], ["Ag", "4i", 0.3319, 0, 0.2618], ["Ag", "4i", 0.4698, 0, 0.5775], ["Zn", "4i", 0.3953, 0, 0.1195]], "relaxed_in": "r²SCAN", "starting_structure": "a calculated one from the Alexandria database"}, "values": {"sites": {"Ba1": {"Vzz_1e21_V_per_m2": 3.73, "asymmetry": 0.41, "isotope": "137Ba", "quadrupole_coupling_size_MHz": 21.3, "highest_NQR_line_MHz": 10.9}, "Ba2": {"Vzz_1e21_V_per_m2": 2.72, "asymmetry": 0.13, "isotope": "137Ba", "quadrupole_coupling_size_MHz": 15.5, "highest_NQR_line_MHz": 7.78}, "Ba3": {"Vzz_1e21_V_per_m2": -3.04, "asymmetry": 0.06, "isotope": "137Ba", "quadrupole_coupling_size_MHz": 17.3, "highest_NQR_line_MHz": 8.68}, "Ag1": {"Vzz_1e21_V_per_m2": 8.14, "asymmetry": 0.05}, "Ag2": {"Vzz_1e21_V_per_m2": -6.41, "asymmetry": 0.73}, "Ag3": {"Vzz_1e21_V_per_m2": 4.69, "asymmetry": 0.87}, "Zn": {"Vzz_1e21_V_per_m2": 4.95, "asymmetry": 0.05, "Vzz_axis": "at 88° to its shortest bond (to Ag)", "isotope": "67Zn", "quadrupole_coupling_size_MHz": 14.6, "highest_NQR_line_MHz": 4.38}}}, "ground_state": {"method": "r²SCAN", "program": "dft", "energy_above_hull_meV_per_atom": 15, "magnetic_order": "none"}, "notes_on_the_results": {"notes": ["At Ba1, Ba2, Ba3, Ag1, Ag2 and Ag3, a coarser mesh of k-points may change the gradient by up to a quarter, or by 0.04 × 10²¹ V/m² where it is small.", "Where the asymmetry is near 1, Vzz's sign and axis say little."]}, "run_times": {"this_property": ["r²SCAN single point with electric field gradients, 2 runs (14 atoms): 30 s (225 k-points) and 44 s (432 k-points) on 16 vCPUs (AMD EPYC)."]}}